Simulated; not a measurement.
{"formula": "BaZnAsF", "space_group": "P4/nmm", "property": "electric field gradients and quadrupole couplings", "method": {"name": "r²SCAN", "program": "dft", "known_error": "In our tests on 74 crystals, 83 quadrupole couplings of various elements lay typically 10% from the measured ones, and within 25% four times in five, though small ones can be far off."}, "notes": ["The gradients are for atoms at rest. Vzz is the tensor's principal value of largest size. A coupling is the size of eQVzz/h, for the isotope's tabulated quadrupole moment Q (Stone, IAEA, INDC(NDS)-0833, 2021)."], "values": {"sites": {"Ba": {"Vzz_1e21_V_per_m2": 0.51, "asymmetry": 0.0, "isotope": "137Ba", "quadrupole_coupling_size_MHz": 2.93, "highest_NQR_line_MHz": 1.46}, "Zn": {"Vzz_1e21_V_per_m2": -0.42, "asymmetry": 0.0, "isotope": "67Zn", "quadrupole_coupling_size_MHz": 1.24, "highest_NQR_line_MHz": 0.372}, "As": {"Vzz_1e21_V_per_m2": -2.26, "asymmetry": 0.0, "Vzz_axis": "along c", "isotope": "75As", "quadrupole_coupling_size_MHz": 17.0, "highest_NQR_line_MHz": 8.48}, "F": {"Vzz_1e21_V_per_m2": 0.86, "asymmetry": 0.0}}}, "structure": {"origin_choice": 2, "cell": {"a": 4.234, "c": 9.565}, "sites": [["Ba", "2c", 0.25, 0.25, 0.3366], ["Zn", "2a", 0.75, 0.25, 0], ["As", "2c", 0.25, 0.25, 0.8455], ["F", "2b", 0.75, 0.25, 0.5]], "relaxed_in": "r²SCAN", "starting_structure": "a calculated one from the Materials Project"}, "ground_state": {"method": "r²SCAN", "program": "dft", "energy_above_hull_meV_per_atom": 0, "magnetic_order": "none"}, "notes_on_the_results": {"notes": ["By Löwdin's projections, As's p orbital along the axis of Vzz holds 1.52 electrons, and the two across it 1.47 each on average. These counts move charge from anions to cations, so they compare only between sites with like neighbours, and to about 0.03 electron. So small an imbalance says little about the gradient.", "The remaining notes are on the crystal's structure and ground state.", "At its size, the gap in r²SCAN is typically 20 to 40% too narrow, by our tests, and can be under half the real one."]}, "run_times": {"this_property": ["r²SCAN single point with electric field gradients (8 atoms, 256 k-points): 6 s on 4 vCPUs (AMD EPYC).", "r²SCAN single point (8 atoms, 256 k-points): 7 s on 4 vCPUs (AMD EPYC).", "Together these used 52 vCPU-seconds."]}}